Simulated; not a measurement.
{"formula": "VSe2", "space_group": "P-3m1", "property": "Bader charges", "method": {"name": "r²SCAN+rVV10, with Bader's analysis of the density", "program": "our DFT code", "known_error": "In our tests on over 100 crystals, our DFT code's and VASP's mean charges of an element differed by 0.01 e in the median, and by about 0.3 e at most, in perchlorates, where our DFT code's match a calculation with all the electrons."}, "notes": ["A Bader charge is not an oxidation state: in a salt it's usually smaller, and in an alloy it also counts how the atoms share the space.", "Our own script averages the atoms' charges, and gives any maximum of the density on a bond between two like atoms of a non-metal or metalloid to those atoms.", "Electrons between the atoms, as in an electride, count as an atom's unless the density has a maximum there.", "The remaining notes are on the crystal's structure and ground state.", "Without a U, r²SCAN+rVV10 can turn an insulating sulfide or selenide with moments into a metal, as r²SCAN did GaV₄S₈ in our tests, though most such metals had no gap in HSE06 either.", "r²SCAN+rVV10 can give a metal moments that are too large, or that the real one lacks, and can choose the wrong order."], "caution": "The crystal's structure or ground state is in some doubt; see the notes after the results.", "values": {"mean_charges_e": {"V": 1.4, "Se": -0.7}, "mean_basin_volumes_Å3": {"V": 9.7, "Se": 26.0}}, "structure": {"cell": {"a": 3.407, "c": 6.127}, "sites": [["V", "1a", 0, 0, 0], ["Se", "2d", "1/3", "2/3", 0.2498]], "relaxed_in": "r²SCAN+rVV10", "starting_structure": "a calculated one from the Materials Project"}, "ground_state": {"method": "r²SCAN+rVV10", "program": "our DFT code", "energy_above_hull_meV_per_atom": 11, "magnetic_order": "ferromagnetic", "kind_of_order_is_decided_in_this_method": false}, "notes_on_the_results": {"notes": ["The remaining notes are on the crystal's structure and ground state.", "Another structure of this formula, one built by analogy with a form of TaSe₂, in space group R3m, lies 5 meV per atom below the crystal.", "The magnetic order is undecided, since the lowest states are too close to rank with confidence."]}, "run_times": {"this_property": ["Our DFT code, r²SCAN+rVV10 single point with Bader charges (3 atoms, 4,608 k-points, spin-polarised): 33 s on 16 vCPUs (AMD EPYC)."]}}